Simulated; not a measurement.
{"formula": "Y2CTe", "space_group": "P6_3/mmc", "property": "relaxed structure and formation energy", "method": {"name": "r²SCAN", "program": "dft", "known_error": "On compounds other than oxides and halides in our tests, it missed measured formation enthalpies by 0.06 eV per atom and volumes by 1.6% on average. Its competing phases and elements may have used one too. Put on one zero, their energies agreed within 0.13 meV per atom in nine of ten, but about one magnetic run in fifty ended in another state."}, "notes": ["A learned potential took the relaxation's first steps, and DFT finished it. No distortion of lower symmetry was looked for, except any that an order of spins or orbitals brings, so the crystal may be unstable against one.", "The values with spin–orbit coupling rest on a further run, with no atom moved. All the others leave it out.", "The hull is built from a list of measured and predicted phases of these elements, in the same method. Most of those were relaxed by a learned potential and then loosely by DFT, which in a few left the potential's cell as it was.", "In our tests the cohesive energies of 22 transition metals missed by 0.4 eV per atom on average, and a compound carries its elements' errors in proportion.", "The states at the Fermi level are averaged over about 0.1 eV.", "The formation energy is relative to hcp Y (ferromagnetic in r²SCAN, unlike the real metal; the moments lower that metal by about 40 meV per Y atom), graphite and trigonal Te.", "Our list of phases has no other structure of this formula, so none was compared."], "structure": {"cell": {"a": 3.854, "c": 13.965}, "sites": [["Y", "4f", "1/3", "2/3", 0.5937], ["C", "2a", 0, 0, 0], ["Te", "2c", "1/3", "2/3", 0.25]], "relaxed_in": "r²SCAN", "before_relaxation": {"source": "a calculated one from the Open Quantum Materials Database", "space_group": "P6_3/mmc", "cell": {"a": 3.84, "c": 14.054}, "sites": [["Y", "4f", "1/3", "2/3", 0.5934], ["C", "2a", 0, 0, 0], ["Te", "2c", "1/3", "2/3", 0.25]]}}, "values": {"formation_energy_eV_per_atom": -1.092, "energy_above_hull_meV_per_atom": 0, "cohesive_energy_eV_per_atom": 5.62, "band_gap_eV": 0.0, "states_at_fermi_level_per_eV_per_atom": 0.09, "unenhanced_sommerfeld_coefficient_mJ_per_K2_per_mol_of_atoms": 0.21, "density_g_per_cm3": 5.87, "volume_Å3_per_atom": 22.45, "magnetic_order": "none", "formation_energy_with_spin_orbit_eV_per_atom": -1.088, "band_gap_with_spin_orbit_eV": 0.0, "states_at_fermi_level_with_spin_orbit_per_eV_per_atom": 0.1, "dimensions_of_bonding": 3, "is_polar": false, "nearest_neighbours_Å": {"Y–C": 2.58, "Y–Te": 3.12}, "neighbours": {"Y": "3 C at 2.58 Å, 3 Te at 3.12 Å and 3 Y at 3.44 Å [YC₃Te₃ octahedron, angles 76 to 97°]", "C": "6 Y at 2.58 Å", "Te": "6 Y at 3.12 Å"}, "lowest_mixture_of_other_formulas": [{"formula": "Y6C3Te2", "space_group": "C2/m", "share_of_atoms": 0.5, "formation_energy_eV_per_atom": -0.917, "structure_is_from": "Alexandria"}, {"formula": "Y6CTe5", "space_group": "C2/m", "share_of_atoms": 0.273, "formation_energy_eV_per_atom": -1.414, "structure_is_from": "Alexandria"}, {"formula": "Y2C2Te", "space_group": "Cmcm", "share_of_atoms": 0.227, "formation_energy_eV_per_atom": -0.952, "structure_is_from": "our own calculations"}], "energy_above_that_mixture_meV_per_atom": -31}, "notes_on_the_results": {"notes": ["Through its 3 C and 3 Te, Y shares a face with 1 Y, edges with 9 Y, and corners with 9 Y (Y–C/Te–Y 138 to 180°).", "The relaxed crystal is itself among the listed phases, one from OQMD.", "No lower state came from starting with parallel spins.", "It has no gap, as the valence and conduction bands overlap, by at least 0.42 eV.", "With spin–orbit coupling it has no gap, as the valence and conduction bands overlap by at least 0.68 eV. Without it there is none, as they overlap by at least 0.42 eV. The two overlaps come from different k-points, so a change in them needn't all be the coupling's."]}, "run_times": {"relaxation_and_ground_state": ["The learned potential PET-MAD, first guess at the structure, which DFT may not use (8 atoms): 13 s on 4 vCPUs (AMD EPYC).", "r²SCAN single point, 2 runs (8 atoms): 3 s (243 k-points, light settings) and 6 s (72 k-points, spin-polarised) on 4 vCPUs.", "r²SCAN single point, 2 runs (8 atoms): 3 s (676 k-points) and 3 s (243 k-points, spin-polarised, light settings) on one H100 GPU.", "r²SCAN single point (8 atoms, 243 k-points, spin-polarised, light settings): 8 s on 16 vCPUs (Intel Xeon).", "r²SCAN relaxation (8 atoms, 300 k-points, 6 steps): 10 s on 16 vCPUs (AMD EPYC).", "r²SCAN single point with band energies (8 atoms, 300 k-points, bands at 123 k-points): 3 s on one H100 GPU.", "r²SCAN single point with band energies (8 atoms, 300 k-points, bands at 358 k-points): 17 s on 16 vCPUs (Intel Xeon).", "r²SCAN single point with band energies (8 atoms, 300 k-points, bands at 8 k-points): 7 s on 4 vCPUs (Intel Xeon 6975P-C).", "r²SCAN single point with density of states (8 atoms, 192 k-points, 1,536-point k-mesh for the density of states): 13 s on 4 vCPUs (Intel Xeon 6975P-C).", "r²SCAN+SOC single point with density of states (8 atoms, 192 k-points, 1,536-point k-mesh for the density of states): 13 s on 16 vCPUs (AMD EPYC).", "r²SCAN+SOC single point with band energies (8 atoms, 192 k-points, bands at 9 k-points): 3 s on one H100 GPU.", "Together these used 16 vCPU-minutes and 11 s of an H100."]}}